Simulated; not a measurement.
{"material": "amorphous SiO₂/largely crystalline HfO₂ with an oxide layer of 50% Ge and 50% Sr", "family": "dipole layers between amorphous silica and largely crystalline hafnia", "design": {"dopant": "Ge", "codopant": "Sr", "share": 50}, "added_cations_1e14_per_cm2": {"Ge": 3.63, "Sr": 3.63}, "method": "Learned potentials made this structure. NEP89 quenched the two films, and PET-MAD relaxed them, and then, with every mass set to 25 u, melted the middle of the stack at 5000 K, held it at 3200 K for 4.5 ps, cooled it to 1400 K in 9 ps and then to 100 K, and relaxed it. r²SCAN at 500 eV (PAW, Γ point, dipole correction) then relaxed it for up to 12 steps, towards 0.12 eV/Å. Atoms tagged 0 stayed where the potentials put them, and those tagged 2 moved as one body. The undoped stacks' and crystalline oxides' values were calculated beforehand in the DFT code, with the same PAW files. A threshold shift is the vacuum step of a blank, which is the same stack with a layer of HfO₂, less this stack's.", "check_against_measurements": "This method missed its check: for six elements, differences between mean shifts were 0.32 V off, where 0.25 was allowed and predicting no change gives 0.44. That supports a large change's direction, and not its size. The other quantities are unchecked. No measured shift was compared for Ge. Measured with Sr alone, in other stacks: the most negative of five caps of unknown dose (Kirsch et al., Applied Physics Letters, 2008), whose shifts were 0.25 to 0.6 V in size (Sivasubramani et al., VLSI Symposium 2007).", "limits": "There is no silicon channel, gate metal or fixed charge, and the layer was put at the interface by hand. The potentials have no explicit long-range electrostatics. PET-MAD's energies favour large dipoles more than r²SCAN's do, so it probably exaggerates differences between layers. The slab's free faces can set its gap. The melt's height is fixed by an assumed volume for each oxide, which the added thickness mostly repeats.", "note": "This is one small glass. Its step scatters from glass to glass by 0.6 to 1.2 V, depending on the layer, so only the mean of many is a prediction. A state's shares are as the DFT code divides it among the atoms, and another division would give other shares.", "zero_of_the_shifts": "The blank only adds HfO₂ to HfO₂, which should shift nothing, yet its vacuum step lies 0.26 ± 0.05 V from that of the stack with no layer, for an unknown cause. So the zero of these shifts is unsure by about that much, and those from the blank were mostly more negative than the measured ones.", "threshold_shift_of_all_cells_V": {"mean": -0.64, "standard_error": 0.074, "cells": 128, "mean_from_the_stack_with_no_layer": -0.375}, "r2SCAN": {"vacuum_step_hafnia_less_silica_eV": -1.262, "slab_gap_eV": 3.424, "highest_filled_state_shares": {"O": 0.94, "Si": 0.03, "Hf": 0.0, "Sr": 0.03, "Ge": 0.0}, "lowest_empty_state_shares": {"O": 0.52, "Si": 0.02, "Hf": 0.31, "Sr": 0.02, "Ge": 0.14}, "threshold_shift_V": -0.364, "largest_force_left_eV_per_angstrom": 0.105, "dopants": {"Ge": {"effective_coordination_number": 3.96, "oxygen_bond_angstrom": 1.774, "share_of_its_oxygens_on_Si": 0.13, "share_of_its_oxygens_on_Hf": 0.73}, "Sr": {"effective_coordination_number": 5.43, "oxygen_bond_angstrom": 2.55, "share_of_its_oxygens_on_Si": 0.35, "share_of_its_oxygens_on_Hf": 0.65}}, "Si_O_Si_bridges": 46, "oxygens_on_one_Si": 5, "O_O_bonds": 0}, "structure_from_the_learned_potentials": {"cell_angstrom": [10.5, 10.5, 29.0], "elements": "O Si O O O O O O O O O O O Si Si Si O O Si Si O O O O Si Si O Si Si O Si O Si O O O O Si O Si Si O O O Si O O O O O Si O O O O O O O Si O Si O Si O O Si Si Si Si O O O O Hf O O O Hf O O O Hf O O Hf O O Hf Hf O O Hf O O O O Hf O O O O Hf Hf O Hf O Hf Hf O Hf O O O Hf O O Hf O O Hf O O O Hf Hf O Hf O O O O Hf Hf O O Hf O O O O O Hf O O Sr O O O Ge O Ge O O Ge Sr Sr Sr O O O O O O Ge", "tags": "10011000111011110011001000001110011011000111110101101001111000011100110012112122211122112221111112212122222121121222112122112111221221122111222111111111111111111111", "positions_angstrom": [[8.028, 8.256, 12.354], [8.002, 7.991, 5.994], [7.133, 3.147, 7.364], [7.85, 6.533, 9.409], [10.483, 7.194, 12.307], [8.863, 3.274, 5.457], [6.727, 7.056, 5.607], [1.797, 2.548, 8.444], [10.422, 4.387, 12.68], [4.207, 5.418, 13.081], [2.625, 5.752, 11.0], [3.029, 1.208, 6.53], [0.523, 0.8, 9.998], [7.458, 6.977, 13.206], [10.015, 3.122, 11.815], [2.937, 6.275, 12.5], [7.755, 9.486, 5.332], [6.931, 1.698, 5.108], [5.73, 4.792, 12.878], [3.491, 9.431, 12.143], [6.109, 5.636, 7.74], [7.339, 0.576, 7.468], [10.436, 3.311, 10.255], [2.779, 5.827, 8.345], [5.842, 5.8, 6.153], [6.678, 1.872, 8.235], [9.803, 2.257, 7.912], [6.895, 0.259, 5.909], [4.468, 8.907, 9.421], [8.764, 6.126, 13.667], [10.448, 5.884, 13.477], [10.271, 7.116, 8.125], [10.006, 3.238, 6.594], [10.133, 9.84, 12.109], [5.919, 3.587, 11.784], [5.298, 10.439, 5.912], [6.624, 5.976, 12.218], [6.961, 2.444, 11.304], [10.113, 4.796, 7.04], [2.876, 5.554, 6.746], [8.895, 7.682, 8.783], [7.119, 2.213, 9.722], [8.436, 2.733, 11.906], [5.836, 8.101, 9.128], [9.524, 8.371, 11.717], [1.934, 4.768, 17.93], [8.03, 8.326, 7.578], [5.006, 5.863, 9.955], [1.516, 6.285, 6.16], [2.162, 0.05, 15.068], [0.693, 0.433, 11.594], [4.183, 9.732, 8.077], [6.266, 1.035, 11.758], [0.881, 2.665, 5.945], [4.234, 6.1, 6.022], [9.388, 8.497, 10.084], [2.179, 10.344, 11.934], [4.467, 9.689, 10.865], [3.435, 6.272, 9.72], [3.01, 3.944, 6.552], [10.464, 6.344, 6.701], [6.355, 4.455, 5.337], [4.367, 0.51, 7.115], [0.079, 5.461, 15.082], [0.407, 1.842, 12.393], [6.253, 6.515, 9.101], [2.219, 2.569, 6.864], [7.271, 3.165, 5.752], [0.375, 2.204, 9.157], [3.256, 7.879, 9.651], [9.401, 7.14, 5.695], [5.075, 1.674, 8.018], [8.704, 9.702, 18.957], [9.12, 10.12, 23.464], [5.299, 2.6, 18.385], [0.33, 7.302, 20.22], [5.62, 8.656, 22.071], [9.129, 5.863, 19.761], [2.12, 0.879, 21.884], [2.12, 3.405, 22.073], [7.37, 0.913, 23.84], [7.242, 8.489, 18.282], [7.3, 2.692, 16.507], [9.185, 7.227, 18.212], [7.369, 7.538, 22.361], [3.868, 6.164, 23.832], [3.994, 3.884, 16.402], [5.545, 2.684, 15.581], [2.12, 10.122, 23.466], [3.871, 8.972, 23.892], [9.118, 0.874, 21.881], [5.422, 1.004, 19.748], [2.374, 10.344, 17.89], [9.192, 4.54, 18.086], [3.991, 8.645, 16.293], [5.836, 9.951, 18.546], [7.426, 3.371, 18.381], [3.87, 0.914, 23.836], [2.12, 8.654, 22.074], [7.673, 8.705, 16.483], [5.62, 6.13, 21.879], [2.09, 6.046, 19.634], [3.87, 2.289, 22.365], [9.12, 3.4, 22.076], [5.62, 4.873, 23.461], [7.367, 3.724, 23.891], [3.868, 7.54, 22.363], [0.416, 3.39, 18.431], [7.369, 8.972, 23.888], [3.86, 8.696, 18.49], [9.203, 2.043, 18.276], [0.371, 3.721, 23.891], [7.347, 7.263, 20.139], [5.621, 10.123, 23.464], [9.121, 8.651, 22.073], [0.367, 6.162, 23.841], [9.283, 0.838, 19.825], [7.416, 4.668, 20.078], [9.123, 6.123, 21.88], [2.221, 0.857, 19.775], [2.114, 6.128, 21.882], [3.87, 3.723, 23.89], [0.409, 4.79, 19.956], [0.158, 8.614, 18.532], [0.369, 7.534, 22.366], [3.83, 7.28, 20.161], [5.761, 5.904, 19.627], [6.653, 1.178, 14.466], [0.37, 8.971, 23.892], [7.369, 6.165, 23.832], [3.824, 2.061, 20.368], [2.119, 4.872, 23.464], [7.369, 2.286, 22.366], [2.022, 7.656, 18.312], [3.79, 10.072, 19.969], [0.37, 2.286, 22.365], [5.62, 3.406, 22.07], [0.523, 10.12, 19.827], [1.751, 5.914, 13.486], [0.014, 9.784, 16.8], [5.622, 0.88, 21.884], [9.12, 4.871, 23.464], [0.368, 0.911, 23.836], [0.448, 2.132, 20.175], [8.391, 0.444, 15.996], [6.1, 4.331, 14.398], [7.332, 1.805, 20.088], [3.955, 4.822, 19.41], [3.651, 3.607, 18.13], [4.371, 10.037, 13.492], [3.833, 10.118, 15.415], [5.421, 7.377, 18.179], [4.328, 2.301, 13.812], [5.423, 1.075, 13.266], [8.483, 6.024, 16.062], [4.954, 6.345, 15.847], [1.8, 3.76, 14.858], [0.706, 2.078, 16.451], [6.427, 5.097, 17.798], [3.267, 7.887, 12.529], [6.574, 7.242, 14.487], [2.368, 2.404, 18.416], [4.623, 0.919, 16.18], [1.314, 0.441, 16.567]]}, "structure_after_r2SCAN": {"cell_angstrom": [10.5, 10.5, 29.0], "elements": "O Si O O O O O O O O O O O Si Si Si O O Si Si O O O O Si Si O Si Si O Si O Si O O O O Si O Si Si O O O Si O O O O O Si O O O O O O O Si O Si O Si O O Si Si Si Si O O O O Hf O O O Hf O O O Hf O O Hf O O Hf Hf O O Hf O O O O Hf O O O O Hf Hf O Hf O Hf Hf O Hf O O O Hf O O Hf O O Hf O O O Hf Hf O Hf O O O O Hf Hf O O Hf O O O O O Hf O O Sr O O O Ge O Ge O O Ge Sr Sr Sr O O O O O O Ge", "tags": "10011000111011110011001000001110011011000111110101101001111000011100110012112122211122112221111112212122222121121222112122112111221221122111222111111111111111111111", "positions_angstrom": [[8.011, 8.347, 12.347], [8.002, 7.991, 5.994], [7.133, 3.147, 7.364], [7.848, 6.533, 9.409], [10.443, 7.251, 12.278], [8.863, 3.274, 5.457], [6.727, 7.056, 5.607], [1.797, 2.548, 8.444], [10.433, 4.433, 12.64], [4.132, 5.514, 13.028], [2.564, 5.847, 10.984], [3.029, 1.208, 6.53], [0.491, 0.824, 9.982], [7.432, 7.073, 13.194], [9.999, 3.17, 11.784], [2.875, 6.392, 12.476], [7.755, 9.486, 5.332], [6.931, 1.698, 5.108], [5.661, 4.926, 12.843], [3.492, 9.535, 12.126], [6.109, 5.636, 7.74], [7.339, 0.576, 7.468], [10.428, 3.348, 10.228], [2.779, 5.827, 8.345], [5.842, 5.8, 6.153], [6.678, 1.872, 8.235], [9.803, 2.257, 7.912], [6.895, 0.259, 5.909], [4.482, 8.928, 9.427], [8.703, 6.129, 13.555], [10.402, 5.939, 13.434], [10.271, 7.116, 8.125], [10.006, 3.238, 6.594], [10.128, 9.887, 12.092], [5.942, 3.732, 11.754], [5.298, 10.439, 5.912], [6.491, 6.174, 12.216], [6.935, 2.534, 11.297], [10.113, 4.796, 7.04], [2.876, 5.554, 6.746], [8.895, 7.682, 8.783], [7.103, 2.238, 9.723], [8.422, 2.783, 11.897], [5.844, 8.111, 9.137], [9.497, 8.433, 11.697], [1.81, 5.169, 17.909], [8.03, 8.326, 7.578], [4.985, 5.879, 9.943], [1.516, 6.285, 6.16], [2.048, 0.321, 14.962], [0.677, 0.482, 11.576], [4.183, 9.732, 8.077], [6.163, 1.181, 11.781], [0.881, 2.665, 5.945], [4.234, 6.1, 6.022], [9.363, 8.533, 10.065], [2.177, 10.43, 11.878], [4.485, 9.731, 10.855], [3.421, 6.305, 9.712], [3.01, 3.944, 6.552], [10.464, 6.344, 6.701], [6.355, 4.455, 5.337], [4.367, 0.51, 7.115], [0.015, 5.541, 15.034], [0.386, 1.892, 12.371], [6.248, 6.522, 9.102], [2.219, 2.569, 6.864], [7.271, 3.165, 5.752], [0.369, 2.225, 9.149], [3.261, 7.911, 9.638], [9.401, 7.14, 5.695], [5.075, 1.674, 8.018], [8.566, 10.067, 18.915], [8.968, 10.528, 23.382], [5.124, 2.948, 18.239], [0.152, 7.697, 20.144], [5.468, 9.064, 21.989], [8.954, 6.276, 19.689], [1.968, 1.287, 21.802], [1.969, 3.812, 21.99], [7.219, 1.321, 23.758], [7.104, 8.904, 18.133], [7.184, 3.03, 16.486], [9.011, 7.607, 18.099], [7.217, 7.946, 22.279], [3.716, 6.572, 23.75], [3.825, 4.207, 16.31], [5.412, 2.945, 15.626], [1.969, 10.529, 23.384], [3.719, 9.38, 23.81], [8.966, 1.282, 21.799], [5.264, 1.391, 19.668], [2.29, 10.725, 17.801], [9.031, 4.922, 18.045], [3.844, 8.908, 16.231], [5.677, 10.324, 18.503], [7.294, 3.746, 18.34], [3.718, 1.322, 23.754], [1.968, 9.062, 21.991], [7.527, 9.263, 16.369], [5.469, 6.538, 21.797], [1.948, 6.447, 19.561], [3.718, 2.697, 22.283], [8.968, 3.807, 21.994], [5.468, 5.281, 23.379], [7.215, 4.132, 23.809], [3.717, 7.948, 22.28], [0.271, 3.802, 18.392], [7.217, 9.38, 23.805], [3.737, 9.078, 18.427], [9.092, 2.427, 18.203], [0.22, 4.129, 23.809], [7.212, 7.664, 20.057], [5.469, 10.53, 23.382], [8.97, 9.059, 21.991], [0.216, 6.57, 23.759], [9.143, 1.222, 19.748], [7.261, 5.059, 20.025], [8.972, 6.531, 21.798], [2.079, 1.248, 19.686], [1.962, 6.536, 21.8], [3.719, 4.131, 23.808], [0.248, 5.191, 19.888], [-0.015, 8.987, 18.467], [0.218, 7.942, 22.284], [3.705, 7.671, 20.081], [5.621, 6.311, 19.552], [6.523, 1.504, 14.455], [0.219, 9.378, 23.81], [7.218, 6.573, 23.75], [3.677, 2.471, 20.275], [1.968, 5.28, 23.382], [7.217, 2.694, 22.284], [1.872, 8.052, 18.272], [3.64, 10.468, 19.909], [0.219, 2.694, 22.283], [5.468, 3.814, 21.988], [0.386, 10.533, 19.709], [1.698, 6.026, 13.461], [-0.082, 10.059, 16.71], [5.471, 1.288, 21.802], [8.968, 5.279, 23.382], [0.216, 1.319, 23.754], [0.302, 2.532, 20.108], [8.408, 0.924, 15.872], [6.009, 4.492, 14.364], [7.18, 2.2, 19.992], [3.832, 5.208, 19.337], [3.488, 3.996, 18.053], [4.311, 10.222, 13.472], [3.704, 10.367, 15.338], [5.306, 7.758, 18.09], [4.15, 2.53, 13.767], [5.293, 1.334, 13.267], [8.473, 6.263, 15.997], [4.853, 6.609, 15.806], [1.802, 3.779, 14.646], [0.555, 2.328, 16.307], [6.27, 5.449, 17.739], [3.249, 7.998, 12.54], [6.657, 7.362, 14.544], [2.197, 2.79, 18.322], [4.479, 1.172, 16.115], [1.206, 0.724, 16.467]]}, "run_times": ["melt and quench of 2 cells with the learned potential PET-MAD, 64 runs (164 atoms): 3,518 to 6,139 s each on 4 vCPUs (AMD EPYC).", "r²SCAN relaxation, 128 runs (164 atoms): 112 to 991 s each on 16 vCPUs (AMD EPYC, Intel Xeon).", "HSE06 single point, 4 runs (164 atoms): 433 to 729 s each on 16 vCPUs (AMD EPYC, Intel Xeon)."]}